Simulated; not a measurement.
{"formula": "NaSmSe2", "space_group": "R-3m", "property": "lattice thermal conductivity", "of": {"temperature_K": 600}, "method": {"name": "the phonons' Boltzmann equation with three-phonon, four-phonon and isotope scattering, and wave-like tunnelling between branches, on forces from r²SCAN+rVV10", "program": "Our DFT code, phono3py 4.13 and FourPhonon 1.3, with our own scripts for the force constants", "known_error": "In our tests near 300 K, some in PBEsol, crystals that were too anharmonic for this method or had imaginary modes came out at 0.3 to 4 times the measured value."}, "notes": ["The crystal is taken as perfectly ordered, and any mixing of its elements on one kind of site, as in a solid solution, would usually lower the conductivity, and greatly if their masses differ widely.", "Wavevectors q are in the reciprocal axes of the conventional cell.", "Our tests of these vibrations against measurement had no crystal with a partly filled 4f shell in the core.", "The remaining notes are on the crystal's structure and ground state.", "Sm is calculated as trivalent, with its 4f electrons held in the core, so their moment and levels are left out. Its PAW file is pslibrary's, regenerated with an added f projector that was set by agreement with VASP.", "Sm's empty 4f level may really lie below the conduction band, and narrow the gap.", "The gap in r²SCAN+rVV10 is usually too narrow, unless a real 4f level lies inside it."], "caution": "Some of these results are doubtful; see the notes after them.", "structure": {"cell": {"a": 4.191, "c": 20.617}, "sites": [["Na", "3a", 0, 0, 0], ["Sm", "3b", 0, 0, 0.5], ["Se", "6c", 0, 0, 0.2458]], "relaxed_in": "r²SCAN+rVV10", "starting_structure": "a calculated one from the Materials Project"}, "values": {"conductivity_W_per_m_K": null}, "ground_state": {"method": "r²SCAN+rVV10", "program": "our DFT code", "energy_above_hull_meV_per_atom": 0, "magnetic_order_without_4f_moments": "none"}, "notes_on_the_results": {"notes": ["The conductivity isn't settled, since in displacements as large as thermal motion's at 600 K the cubic forces are 30.2% of the harmonic ones, and we trust force constants of the lattice at rest only up to 30%. Its phonons' widths are on average 5.0% of their frequencies. The fitted force constants give no imaginary phonon.", "The solution itself came to 1.70 W/(m K), as a mean over directions. That and the figures below may be far off, and count as no values. In our tests, crystals that were too anharmonic mostly came out at 0.4 to 0.9 times their measured conductivities, but CuI at 4 times. The force constants were fitted to the forces in 108 randomly displaced supercells, with Born charges found by perturbation theory in our DFT code with r²SCAN.", "By direction, the solution came to 2.15 W/(m K) in the plane of a and b, and 0.79 along c.", "The heat capacity is 1.57 MJ/(m³ K). In displacements as large as classical thermal motion's, the cubic forces are 30% of the harmonic ones. The strongest bonds set that figure, which says little of a loosely held atom. Over all the modes, most of which carry little heat, the phonons' widths are on average 5.0% of their frequencies, and would be 2.0% without four-phonon scattering. Four-phonon collisions make 19% of the scattering of those that carry the heat.", "Half of the heat is carried by phonons below 65 cm⁻¹, and nine tenths below 128, in a spectrum that reaches 218. Half is carried by free paths of over 9.1 nm, in modes that hold 4.0% of the heat capacity. Half is carried by phonons that are faster than 1.8 km/s, and half by those that live longer than 5.0 ps. These medians follow whichever modes still carry the heat, so more scattering can raise them. Those figures are of the mean over directions. In the worst one, half of the heat is carried by modes that hold 0.69% of the heat capacity, and the carriers' velocities have a median component that way of 1.2 km/s, and their lifetimes a median of 6.0 ps. In the best, those are 2.6%, 1.5 km/s and 5.0 ps.", "By frequency, in steps of 20 cm⁻¹ from zero, the shares of the heat are 7, 17, 21, 25, 17, 2, 4 and 3%, with 4% above 160. By branch, counted from the lowest at each wavevector, the first 6 carry 18, 33, 36, 1, 1 and 2%, and the other 6 together 8%.", "These are the 8 modes with the largest shares of the heat on this mesh of 3,249 wavevectors, each with its number of equivalent wavevectors, its frequency, speed and lifetime, and their joint share: branch 3 at q = (1/19, 0, 0), ×6, 21 cm⁻¹, 4.2 km/s, 19 ps, 2.6%; branch 1 at q = (1/19, 0, 1/3), ×6, 15 cm⁻¹, 2.1 km/s, 55 ps, 1.9%; branch 2 at q = (1/19, 0, 0), ×6, 12 cm⁻¹, 2.5 km/s, 23 ps, 1.1%; branch 2 at q = (1/19, 0, 1/3), ×6, 16 cm⁻¹, 2.1 km/s, 34 ps, 1.1%; branch 2 at q = (2/19, 0, 1/3), ×6, 25 cm⁻¹, 2.1 km/s, 44 ps, 1.1%; branch 1 at q = (0, 1/19, 1/3), ×6, 16 cm⁻¹, 2.2 km/s, 29 ps, 1.0%; branch 3 at q = (0, 0, 1/3), ×2, 18 cm⁻¹, 3.3 km/s, 28 ps, 1.0%; branch 3 at q = (0, 1/19, 1/3), ×6, 26 cm⁻¹, 3.5 km/s, 9.6 ps, 0.9%. The modes nearest Γ also stand for the longer waves that the mesh misses, so their shares, and those of the lowest frequencies, depend on the mesh. The four-phonon rates are sampled at random, so the lifetime and share of a mode that is scattered mostly that way can be far off.", "It would be 36% higher without four-phonon scattering, 1% higher with one isotope of each element, and 1% higher by relaxation times. Tunnelling between modes gives 9% of it, or 0.15 W/(m K), which is left out of the shares of the heat above. Our own correction for the longest sound waves, which phono3py's mesh samples poorly, gives 4% of the conductivity. In grains of 100 nm, whose walls scatter every phonon, it is 1.50 W/(m K), or 88% as much. That includes 0.15 W/(m K) of tunnelling, which was calculated again with the walls' scattering added to the modes' widths. Of the heat in those grains, tunnelling aside, half is carried below 68 cm⁻¹ and nine tenths below 135, and the lowest three branches carry 86%. With tunnelling, the conductivity within such a grain is 1.92 W/(m K) along a, 1.92 along b and 0.66 along c. Tunnelling isn't calculated again for the mean values without four-phonon scattering and with one isotope of each element, but is held at 0.15 W/(m K).", "By the fitted force constants, the lowest optical mode at Γ is 111 cm⁻¹, moving the atoms mostly perpendicular to c, with 46% of its kinetic energy on Sm, 34% on Na and 19% on Se; and the lowest mode of the waves that double the cell, at q = (0, 0, 3/2), is 36 cm⁻¹, moving the atoms mostly perpendicular to c, with 58% of its kinetic energy on Sm and 42% on Se. Under 40 cm⁻¹ the fit can be off by tens of cm⁻¹, and can hide a weak instability. A mode can be low because its atoms are heavy, so these shares needn't show which atom is held most loosely.", "At 600 K its phonons are strongly damped. Heat then also shifts their frequencies, which is left out, and can change the value by a third or more. The 4f levels of Sm, which scatter phonons and hold heat in a real crystal, are left out.", "A separate calculation of its harmonic spectrum, by frozen waves, found no imaginary mode at its own wavevectors.", "The remaining notes are on the crystal's structure and ground state.", "An estimate puts this formula's other structure higher. It rests on a stored DFT result in VASP's r²SCAN+rVV10, shifted by a fit to the scale of our DFT code's r²SCAN+rVV10. Only the shift depends on a structure that a learned potential relaxed."]}, "run_times": {"this_property": ["Drawing of randomly displaced supercells: 1 s on 4 vCPUs (AMD EPYC).", "Our DFT code, r²SCAN+rVV10 single point, 50 runs: from 8 s (32 atoms, 2×2×2 k-mesh) to 25 s (32 atoms, 24 k-points) on 16 vCPUs (AMD EPYC), summing to 11 min.", "Our DFT code, r²SCAN+rVV10 single point, 62 runs: from 9 s (16 atoms, 2×2×2 k-mesh) to 30 s (24 atoms, 12 k-points) on 4 vCPUs (AMD EPYC), summing to 21 min.", "Our DFT code, r²SCAN DFPT permittivity and Born charges with their ground state (4 atoms, 196 k-points, 256-point k-mesh for the field's response in a reduced basis, 1,944-point k-mesh for the sum of the electric susceptibility): 3.4 min on 4 vCPUs (AMD EPYC).", "phono3py and FourPhonon, phonon Boltzmann transport with three-phonon scattering and randomly sampled four-phonon processes, after a fit of force constants to given forces (4 atoms, 3,249 three-phonon q-points): 2.2 min on 16 vCPUs (Intel Xeon).", "Together these used 5.2 vCPU-hours."]}}